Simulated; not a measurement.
{"formula": "C2H4LiO5P", "space_group": "P2_1/c", "property": "relaxed structure and formation energy", "method": {"name": "r²SCAN+rVV10", "program": "dft", "known_error": "On molecular and organic crystals with hydrogen in our tests, none with a Hubbard U, it put 14 formation energies 0.1 eV per atom below their measured enthalpies, and made volumes 5% too small, on average. Its competing phases and elements may have used any of our builds. Put on one zero, their energies agreed within 0.13 meV per atom in nine of ten, but about one magnetic run in fifty ended in another state."}, "notes": ["The hull is built from a list of measured and predicted phases of these elements, in the same method. Most of those were relaxed by a learned potential and then loosely by DFT, which in a few left the potential's cell as it was.", "The formation energy leaves out zero-point energy, which matters with so much hydrogen.", "An organic compound can lie far above the hull and still keep, since its bonds change only over high barriers.", "The groups are judged by their atoms' distances, and leave out bonds to metals.", "A label such as H1 counts that element's sites, in the structure's order.", "The formation energy is relative to bcc Li, H₂ molecules, graphite, black P (measured enthalpies usually start from red P or else from white P, which lies higher) and O₂ molecules.", "The gap in r²SCAN+rVV10 is typically 20 to 30% too narrow, by our tests."], "structure": {"cell": {"a": 6.393, "b": 10.513, "c": 7.283, "beta": 94.64}, "sites": [["Li", "4e", 0.0995, 0.1774, 0.4302], ["H", "4e", 0.0904, 0.0968, 0.0838], ["H", "4e", 0.2788, 0.5516, 0.1042], ["H", "4e", 0.3887, 0.7362, 0.6534], ["H", "4e", 0.4063, 0.5925, 0.5286], ["C", "4e", 0.3898, 0.633, 0.6649], ["C", "4e", 0.4347, 0.094, 0.699], ["P", "4e", 0.1369, 0.5848, 0.7383], ["O", "4e", 0.0318, 0.1473, 0.8883], ["O", "4e", 0.1229, 0.0654, 0.2152], ["O", "4e", 0.1305, 0.6124, 0.9406], ["O", "4e", 0.3538, 0.167, 0.5834], ["O", "4e", 0.3822, 0.5269, 0.2106]], "relaxed_in": "r²SCAN+rVV10", "before_relaxation": {"source": "a measured one from the Crystallography Open Database", "space_group": "P2_1/c", "cell": {"a": 6.516, "b": 10.596, "c": 7.348, "beta": 95.82}, "sites": [["Li", "4e", 0.0961, 0.1766, 0.4333], ["H", "4e", 0.0951, 0.0882, 0.1229], ["H", "4e", 0.3121, 0.549, 0.1284], ["H", "4e", 0.3797, 0.723, 0.6584], ["H", "4e", 0.3883, 0.5967, 0.548], ["C", "4e", 0.3835, 0.6317, 0.6686], ["C", "4e", 0.4384, 0.0939, 0.6973], ["P", "4e", 0.1363, 0.585, 0.7391], ["O", "4e", 0.0279, 0.148, 0.8894], ["O", "4e", 0.1198, 0.0633, 0.2168], ["O", "4e", 0.1311, 0.6127, 0.9388], ["O", "4e", 0.3525, 0.1668, 0.5872], ["O", "4e", 0.3887, 0.5261, 0.2088]]}}, "values": {"formation_energy_eV_per_atom": -1.358, "energy_above_hull_meV_per_atom": 110, "cohesive_energy_eV_per_atom": 4.76, "band_gap_eV": 5.69, "gap_is_direct": true, "least_direct_gap_eV": 5.69, "density_g_per_cm3": 1.99, "volume_Å3_per_atom": 9.38, "magnetic_order": "none", "covalent_groups_of_non_metals_per_formula_unit": {"C2H4O5P": 1}, "dimensions_of_bonding": 3, "is_polar": false, "nearest_neighbours_Å": {"H–O": 1.01, "H–C": 1.09, "C–O": 1.22, "P–O": 1.51, "Li–O": 1.9}, "neighbours": {"Li": "4 O at 1.90 to 1.97 Å [LiO₄ tetrahedron, angles 104 to 119°]", "H1 and H2": "1 O at 1.01 to 1.02 Å, facing 1 O at 1.54 to 1.60 Å (O–H···O 171 to 177°)", "H3 and H4": "1 C at 1.09 Å", "C1": "2 H at 1.09 Å (109° apart), 1 C at 1.49 Å and 1 P at 1.82 Å (C–C–P 112°)", "C2": "2 O at 1.22 and 1.32 Å (124° apart) and 1 C at 1.49 Å", "P": "3 O (2 at 1.51 and 1 at 1.59 Å) and 1 C at 1.82 Å", "O1 and O3": "1 P at 1.51 Å and 1 Li at 1.91 to 1.93 Å", "O2": "1 H at 1.02 Å, 1 P at 1.59 Å and 1 Li at 1.97 Å", "O4": "1 C at 1.22 Å and 1 Li at 1.90 Å", "O5": "1 H at 1.01 Å and 1 C at 1.32 Å"}, "shortest_distances_of_other_pairs_Å": {"Li–Li": 3.95}, "lowest_mixture_of_other_formulas": [{"formula": "LiH2PO4", "space_group": "Pna2_1", "share_of_atoms": 0.615, "formation_energy_eV_per_atom": -1.984, "structure_is_from": "the Materials Project"}, {"formula": "H2O", "space_group": "R-3", "share_of_atoms": 0.231, "formation_energy_eV_per_atom": -1.067, "structure_is_from": "the Materials Project"}, {"formula": "C", "share_of_atoms": 0.154}], "energy_above_that_mixture_meV_per_atom": 110}, "measured": ["Measured at 297 K: a = 6.516 Å, b = 10.596 Å, c = 7.348 Å and β = 95.82° (Lis, Acta Crystallographica C, 1997; COD 2005884). The relaxed volume is 3.3% smaller. In the measured cell, the relaxed fractional coordinates put every atom but H within 0.06 Å of its measured place, and every H within 0.30 Å. A measured place of H is often rough, above all where it was found with X-rays, which hardly see H and put it too near the atom that it is bonded to."], "notes_on_the_results": {"notes": ["DFT reaches this structure both by itself and after a learned potential has taken the relaxation's first steps. No distortion of lower symmetry was looked for, except any that an order of spins or orbitals brings, so the crystal may be unstable against one.", "Through its 4 O, Li shares corners with 3 P. Through its 3 O, P shares corners with 3 Li. That count leaves out C.", "No other structure of this formula was found to lie lower.", "No moments survive from a start with parallel spins.", "The band gap is direct, at a point near k = (0.08, 0, 0.23). The conduction bands are as low at Γ, to within 0.01 eV. Here k is in the reciprocal axes of the conventional cell."]}, "run_times": {"relaxation_and_ground_state": ["The learned potential PET-MAD, first guess at the structure, which DFT may not use (52 atoms): 19 s on 4 vCPUs (Intel Xeon).", "r²SCAN+rVV10 single point, 3 runs (52 atoms): from 12 s (24 k-points, spin-polarised) to 14 s (84 k-points) on 16 vCPUs (AMD EPYC), summing to 40 s.", "r²SCAN+rVV10 relaxation, 2 runs (52 atoms): 16 s (12 k-points, 9 steps) and 31 s (24 k-points, 10 steps) on 16 vCPUs (AMD EPYC).", "r²SCAN+rVV10 single point with band energies, 3 runs (52 atoms, 24 k-points): from 12 s (bands at 10 k-points) to 27 s (bands at 76 k-points) on 16 vCPUs (AMD EPYC), summing to 56 s.", "Together these used 39 vCPU-minutes."]}}